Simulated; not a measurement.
{"title": "A matched pair for the selective deposition of Mo: MoO₂Cl₂, with no inhibitor, on Co(0001) and on HfO₂", "precursor": "MoO₂Cl₂ [dichlorodioxomolybdenum]", "co-reactant": "H₂ [hydrogen]", "series": ["Selective deposition: MoO₂Cl₂ [dichlorodioxomolybdenum], with no inhibitor, on two surfaces. The first is each member in turn, and the second is amorphous HfO₂ with 6.7 OH per nm²"], "method": "Plane-wave PAW DFT, on periodic slabs. Learned potentials quenched any glass and proposed the poses and paths, and r²SCAN+rVV10 refined the lowest, so it gives the structures, bond lengths and charges. The other functionals' energies are single points on those structures, with hybrids only where the slab has a gap. A lower pose or path may exist, and only a few sorts of first reaction were searched.", "known_errors": "Such calculations failed our test of whether they predict a measured selectivity. A kinetic rule, which we fixed beforehand, turned their energies into a call of growth on one surface, on the other, or with no selectivity. It was right for 22 of 50 published cases (44%), where always saying “no selectivity” is right for 25. Of the 25 selective cases it got 6 and had 3 backwards, and it called 9 of the other 25 selective. Where all the functionals agreed it was right for 19 of 38. On 24 further cases it got 11, as does that same guess. This tests the slabs, the energies and that rule together, and says nothing of any one energy's accuracy. The simpler comparisons of rates that are given here weren't tested themselves, and neither they nor the methods' agreement should be read as a forecast of whether or where a film grows. Each surface is one small, ideal patch, which is taken to stay as it is. A rate is that of the most reactive site that was found, however scarce, so a face with few such sites can seem as reactive as one with many. Steps, grain boundaries, dirt, later reactions, the precursor's decomposition in the gas and the growth of nuclei are left out, so a ratio of first steps' rates isn't a film's selectivity. This method's transition states missed our check against measurements: r²SCAN+rVV10 put 18 of 19, mostly of small molecules on silicon and metals, lower against the gas than experiments do, and was off by 0.38 eV on average (76% of their mean size, or 3.7 decades in a rate at 250 °C), and rev-vdW-DF2 by 0.30 eV (59%). A second check judged r²SCAN+rVV10's mean errors by pass marks that we fixed beforehand. Its measurements are mostly of small molecules, and its desorptions mostly of weakly bound ones, near 200 K. The 55 free-energy barriers to desorption from metals were 22% off, mostly too high, which passes, but is no better than guessing one value for all (rev-vdW-DF2 was 30% off, mostly too low, and misses). Without Au and Ag r²SCAN+rVV10's error is 32%, which would miss. The 31 on bare oxides and graphite were 18% off, which passes (rev-vdW-DF2 was 29% off, and misses). The 20 prefactors of desorption were 1.5 decades off, mostly too high, which only just passes, but is no better than guessing one value for all. The 16 free-energy barriers to a first reaction on metals were 26% off, mostly too low, which misses (rev-vdW-DF2 was 26% off, mostly too low, and misses). The 14 free-energy barriers to a layer's decomposition on metals were 51% off, mostly too high, which misses, and is no better than guessing one value for all (rev-vdW-DF2 was 50% off, and misses). The worst was four times too high, in a perfect layer that left its fragments no free site, and 3 more layers gave no value. The 10 chances that a precursor reacts at a collision were 4.2 decades off, too high in 8, which misses, and is no better than guessing one value for all (rev-vdW-DF2 was 4.0 decades off, too high in 8, and misses). About half of those references are our estimates from the dose that saturates a face, whereas the calculation is for its best site. The 12 chances that H₂ or CH₄ reacts at a collision with a metal were 1.6 decades off, too high in 12, which passes (rev-vdW-DF2 was 1.0 decades off, too high in 10, and passes). The 43 full layers' densities were 27% off, which misses. On metals the outcome was right for 42 of 43 molecules that react on heating, and 18 of 27 that leave whole, which misses. Another 5 of its slowest cases hadn't ended. No rate was checked for a precursor of Mo, Ru or Hf, on a native oxide, or for any precursor on a layer.", "definitions": "Energies are electronic ones, in eV, with no zero-point term. A binding energy, a top and a reaction energy count from the surface and the molecule apart, and are negative where they lie lower. A reaction's top is its highest saddle, or what stands in for one, and its products may lie higher still. Its barrier is that top above the whole molecule's bound state, as it's given. No barrier was searched between that state and the gas or a path's start, so the desorption barrier is taken as the binding's size. A reaction's values are those of the site where its path was followed, and its product may lie lower at another. A table of the fastest reaction's rates takes each method's own fastest at each temperature. A star marks what is bound to the surface, and ·H a molecule or ligand that has taken up a hydrogen.", "rates": {"about": "Rates are by transition-state theory, from each named method's energies on r²SCAN+rVV10's structures, with a value for each temperature. The spread is the range of the methods' logarithms. rev-vdW-DF2 and optB88-vdW are close kin, so their agreement shows little. Gases are ideal, with their translation, rigid rotation, symmetry number and spin. Calculated vibrations are r²SCAN+rVV10's harmonic ones, of the whole molecule and of the surface's light atoms that it engages. A small imaginary one counts as real, and any under 50 cm⁻¹ is raised to that. Estimated vibrations come from a rule of ours, which turns a gas's rigid motions into soft vibrations and is fitted to calculated ones, so their prefactors are only typical ones. On 919 calculated states, most of them outside that fit, it misses the free energy's thermal part by 12% on average (about 13-fold in a rate at 280 °C), and by far more with bulky ligands, so it's shifted to match a like calculated state where there is one. Where H₂ meets a precursor's fragment, the estimate for a top or an added product is instead the median of the like calculated ones, which misses those by 7% on average. Every site is taken to cover 0.2 nm², to match the calculated one, to ignore its neighbours and to trap each molecule that strikes it while it's empty. Desorption follows from that by detailed balance. “At once” marks a constant over kT/h, about 10¹³ s⁻¹, where this theory fails and no spread is given. A reaction's rate is how fast an unreacted site is converted for good, if that were its only reaction. A product can fall back until its by-product leaves, or until a further step uses it up, which is assumed to take a second. Only the time that a site spends unreacted is counted, so a rate can exceed that step's. A reaction with no barrier, whose product lies below the bound molecule, is taken straight from the gas, with no wait as that molecule, so its rate is an upper limit. An H atom that splits off an arriving molecule on a metal is assumed not to return. The rate includes the wait for a molecule, so it can't exceed the collisions, and methods that all reach that limit may still differ on the barrier. Tunnelling, other conformers and a weakly bound molecule's free gliding are left out, so the spread isn't the whole error. These are single steps on an ideal face, and not rates of growth.", "celsius": [250, 400, 550], "pressures_Pa": {"precursor": 10, "co-reactant": 100}}, "surfaces": {"Co(0001)": {"is": "bare Co(0001)", "work_function_eV": {"r²SCAN+rVV10": 5.11}}, "HfO₂": {"is": "amorphous HfO₂ with 6.7 OH per nm²", "note": "This is one patch of 1.2 nm² of one glass, whose sites differ from each other and from other patches'.", "slab's_band_edges_from_the_vacuum_eV": {"r²SCAN+rVV10": {"highest_filled": -5.69, "lowest_empty": -1.4}, "HSE06-D3(BJ)": {"highest_filled": -6.39, "lowest_empty": -1.07}}}}, "precursor_on_the_clean_surfaces": {"Co(0001)": {"cell": "0.84 nm², 64 atoms before the gas, 3×3 k-points and 540 eV", "whole_molecule": {"held_by": "4 bonds between its Mo and the face's Co, 4 bonds between its O and the face's Co and 2 bonds between its Cl and the face's Co", "shortest_distances_Å": {"its Mo to the face's Co": 2.36, "its O to the face's Co": 1.97, "its Cl to the face's Co": 2.37}, "its_most_stretched_bond": "Mo–Cl, by 18%", "bader_charge_of_the_bound_molecule_e": -1.24, "binding_energy_eV": {"r²SCAN+rVV10": -2.76, "rev-vdW-DF2": -2.22, "optB88-vdW": -2.23, "spread": "0.54 eV (20%)"}, "vibrations": "calculated", "desorption": {"log10_prefactor_per_second_at_400_C": 17.3, "log10_rate_constant_per_second": {"r²SCAN+rVV10": [-8.1, -2.4, 1.2], "rev-vdW-DF2": [-2.9, 1.6, 4.5], "optB88-vdW": [-3.0, 1.6, 4.4], "spread": [5.2, 4.0, 3.3]}}}, "fastest_reaction_by_r²SCAN+rVV10_at_400_C": {"equation": "MoO₂Cl₂ → MoO₂Cl* + Cl*", "doubts": ["Some of these results are doubtful; see the notes after them."], "sort": "scission of its Mo–Cl bond", "bader_charge_of_the_gas's_atoms_at_its_end_e": -1.26, "reaction_energy_eV": {"r²SCAN+rVV10": -3.24, "rev-vdW-DF2": -2.68, "optB88-vdW": -2.69, "spread": "0.56 eV (17%)"}, "vibrations": "calculated", "notes_on_the_results": {"doubts": ["No barrier was found on the path to its product, so its rate is an upper limit.", "Its reaction energy is that of a lower form of the product, to which no way was calculated."]}}, "log10_rate_of_the_fastest_reaction_per_site_per_second": {"r²SCAN+rVV10": [4.2, 4.2, 4.1], "rev-vdW-DF2": [4.2, 4.2, 2.6], "optB88-vdW": [4.2, 4.2, 2.6], "spread": [0.0, 0.0, 1.5]}, "other_reactions": [{"equation": "MoO₂Cl₂ → MoOCl₂* + O*", "doubts": ["Some of these results are doubtful; see the notes after them."], "r²SCAN+rVV10": {"reaction_energy_eV": -2.31}, "notes_on_the_results": {"doubts": ["At 400 °C its product mostly falls back.", "Its reaction energy is that of a lower form of the product, to which no way was calculated."]}}]}, "HfO₂": {"cell": "1.19 nm², 105 atoms before the gas, 1×1 k-points and 540 eV", "doubts": ["Some of these results are doubtful; see the notes after them."], "whole_molecule": {"held_by": "2 bonds between its Mo and the face's O, 1 bond between its O and the face's Hf, 1 hydrogen bond between its Cl and the face's H and 1 hydrogen bond between its O and the face's H", "shortest_distances_Å": {"its Mo to the face's O": 2.07, "its O to the face's Hf": 2.21, "its Cl to the face's H": 2.14}, "its_most_stretched_bond": "Mo–Cl, by 9%", "bader_charge_of_the_bound_molecule_e": -0.22, "binding_energy_eV": {"r²SCAN+rVV10": -1.92, "rev-vdW-DF2": -1.5, "optB88-vdW": -1.7, "HSE06-D3(BJ)": -1.88, "ωB97M-V": -1.86, "spread": "0.42 eV (22%)"}, "vibrations": "calculated", "desorption": {"log10_prefactor_per_second_at_400_C": 18.1, "log10_rate_constant_per_second": {"r²SCAN+rVV10": [0.8, 4.7, 7.1], "rev-vdW-DF2": [4.8, 7.8, 9.7], "optB88-vdW": [3.0, 6.4, 8.5], "HSE06-D3(BJ)": [1.3, 5.0, 7.4], "ωB97M-V": [1.4, 5.1, 7.5], "spread": [4.0, 3.1, 2.6]}}}, "fastest_reaction_by_r²SCAN+rVV10_at_400_C": {"equation": "O–H* + MoO₂Cl₂ → O–MoO₂Cl* + HCl", "doubts": ["Some of these results are doubtful; see the notes after them."], "sort": "exchange of its Cl with the face's O–H", "lengths_at_its_top_Å": {"O–H, parting": 1.37, "H–Cl, forming": 1.44, "Mo–O, forming": 1.89}, "barrier_eV": {"r²SCAN+rVV10": 0.59, "rev-vdW-DF2": 0.48, "optB88-vdW": 0.54, "HSE06-D3(BJ)": 0.46, "ωB97M-V": 0.71, "spread": "0.25 eV (42%)"}, "reaction_energy_with_the_by_product_in_the_gas_eV": {"r²SCAN+rVV10": -1.02, "rev-vdW-DF2": -0.77, "optB88-vdW": -0.89, "HSE06-D3(BJ)": -1.1, "ωB97M-V": -1.01, "spread": "0.33 eV (32%)"}, "the_same_with_the_product_settled_to_a_lower_form_which_the_rates_do_not_use_eV": {"r²SCAN+rVV10": -1.22, "rev-vdW-DF2": -0.93, "optB88-vdW": -1.05, "HSE06-D3(BJ)": -1.31, "ωB97M-V": -1.21, "spread": "0.38 eV (31%)"}, "desorption_barrier_of_the_by_product_eV": {"r²SCAN+rVV10": 0.36, "rev-vdW-DF2": 0.33, "optB88-vdW": 0.36, "HSE06-D3(BJ)": 0.38, "ωB97M-V": 0.28, "spread": "0.10 eV (28%)"}, "vibrations": "calculated", "log10_prefactor_per_second_at_400_C": 12.4, "notes_on_the_results": {"doubts": ["An approximate top stands in for its transition state, so its rate is rough.", "Its top is a saddle that a separate search of ours found, and wasn't converged again here."]}}, "log10_rate_of_the_fastest_reaction_per_site_per_second": {"r²SCAN+rVV10": [4.2, 4.2, 4.1], "rev-vdW-DF2": [4.2, 4.2, 4.0], "optB88-vdW": [4.2, 4.2, 4.1], "HSE06-D3(BJ)": [4.2, 4.2, 4.1], "ωB97M-V": [4.2, 4.2, 4.1], "spread": [0.0, 0.0, 0.1]}, "other_reactions": [{"equation": "MoO₂Cl₂ → MoO₂Cl* + Cl*", "doubts": ["Some of these results are doubtful; see the notes after them."], "r²SCAN+rVV10": {"reaction_energy_eV": -1.87}, "notes_on_the_results": {"doubts": ["At 400 °C its product mostly falls back.", "One of its bonds parts where no saddle was located, so its saddle is that of another stage.", "Its saddle is very loose, or another motion's."]}}, {"equation": "O–H* + MoO₂Cl₂ → O–MoOCl₂(OH)*", "doubts": ["Some of these results are doubtful; see the notes after them."], "r²SCAN+rVV10": {"reaction_energy_eV": -1.96}, "notes_on_the_results": {"doubts": ["At 400 °C its product mostly falls back.", "Its reaction energy is that of a lower form of the product, to which no way was calculated."]}}], "notes_on_the_results": {"doubts": ["D3's coefficients for Mo switch near these structures, by a step of about 0.09 eV for each such atom, so HSE06-D3(BJ)'s values are less sure."]}}}, "co_reactant_on_the_clean_surface": {"Co(0001)": {"cell": "0.84 nm², 64 atoms before the gas, 3×3 k-points and 510 eV", "whole_molecule": {"held_by": "2 bonds between its H and the face's Co", "shortest_distances_Å": {"its H to the face's Co": 1.62}, "its_most_stretched_bond": "H–H, by 18%", "bader_charge_of_the_bound_molecule_e": -0.08, "binding_energy_eV": {"r²SCAN+rVV10": -0.34, "rev-vdW-DF2": -0.27, "optB88-vdW": -0.21, "spread": "0.13 eV (38%)"}, "vibrations": "calculated", "desorption": {"log10_prefactor_per_second_at_400_C": 14.0, "log10_rate_constant_per_second": {"r²SCAN+rVV10": [11.4, 12.0, 12.4], "rev-vdW-DF2": [12.1, 12.5, 12.8], "optB88-vdW": [12.7, 13.0, 13.2], "spread": [1.3, 1.0, 0.8]}}}, "fastest_reaction_by_r²SCAN+rVV10_at_400_C": {"equation": "H₂ → H* + H*", "doubts": ["Some of these results are doubtful; see the notes after them."], "sort": "scission of its H–H bond", "lengths_at_its_top_Å": {"H–H, parting": 1.14}, "bader_charge_of_the_gas's_atoms_at_its_end_e": -0.71, "barrier_eV": {"r²SCAN+rVV10": 0.06, "rev-vdW-DF2": 0.06, "optB88-vdW": 0.09, "spread": "0.03 eV"}, "top_eV": {"r²SCAN+rVV10": -0.27, "rev-vdW-DF2": -0.21, "optB88-vdW": -0.11, "spread": "0.16 eV (59%)"}, "reaction_energy_eV": {"r²SCAN+rVV10": -1.28, "rev-vdW-DF2": -0.98, "optB88-vdW": -0.89, "spread": "0.39 eV (30%)"}, "vibrations": "calculated", "notes_on_the_results": {"doubts": ["By r²SCAN+rVV10 at 400 °C its H could return within a second, so its rate holds only if that H is carried off."]}}, "log10_rate_of_the_fastest_reaction_per_site_per_second": {"r²SCAN+rVV10": [6.2, 6.1, 6.0], "rev-vdW-DF2": [6.2, 6.1, 6.0], "optB88-vdW": [6.0, 5.8, 5.7], "spread": [0.2, 0.3, 0.3]}}}, "co_reactant_on_what_the_precursor_leaves_at_250_C": {"HfO₂": {"the_fragment": "It's the product of O–H* + MoO₂Cl₂ → O–MoO₂Cl* + HCl. The fragment is taken as given. By r²SCAN+rVV10 at 250 °C and 10 Pa it forms at 10^4.2 s⁻¹ for each site. That first reaction has doubts of its own. An atom that is called the face's may be the fragment's.", "cell": "1.19 nm², 108 atoms before the gas, 1×1 k-points and 540 eV", "doubts": ["Some of these results are doubtful; see the notes after them."], "whole_molecule": {"held_by": "no bond or hydrogen bond, going by distances", "shortest_distances_Å": {"its H to the face's Hf": 3.26}, "bader_charge_of_the_bound_molecule_e": 0.0, "binding_energy_eV": {"r²SCAN+rVV10": -0.11, "rev-vdW-DF2": -0.09, "optB88-vdW": -0.12, "HSE06-D3(BJ)": -0.13, "ωB97M-V": -0.13, "spread": "0.04 eV (36%)"}, "vibrations": "calculated", "desorption": {"log10_prefactor_per_second_at_400_C": 12.9, "log10_rate_constant_per_second": {"r²SCAN+rVV10": [12.9, 12.9, 12.9], "rev-vdW-DF2": ["at once", 13.1, 13.0], "optB88-vdW": [12.8, 12.9, 12.8], "HSE06-D3(BJ)": [12.7, 12.8, 12.8], "ωB97M-V": [12.7, 12.8, 12.8], "spread": [null, 0.3, 0.2]}}}, "fastest_reaction_by_r²SCAN+rVV10_at_400_C": {"equation": "MoO₂Cl* + H₂ → MoHO₂* + HCl", "sort": "transfer of its hydrogen to the fragment's Cl", "lengths_at_its_top_Å": {"H–H, parting": 0.98, "H–Cl, forming": 1.57, "Mo–H, forming": 1.86}, "barrier_eV": {"r²SCAN+rVV10": 1.25, "rev-vdW-DF2": 1.19, "optB88-vdW": 1.25, "HSE06-D3(BJ)": 1.26, "ωB97M-V": 1.45, "spread": "0.26 eV (21%)"}, "top_eV": {"r²SCAN+rVV10": 1.14, "rev-vdW-DF2": 1.1, "optB88-vdW": 1.13, "HSE06-D3(BJ)": 1.13, "ωB97M-V": 1.32, "spread": "0.22 eV (19%)"}, "reaction_energy_with_the_by_product_in_the_gas_eV": {"r²SCAN+rVV10": 1.45, "rev-vdW-DF2": 1.33, "optB88-vdW": 1.4, "HSE06-D3(BJ)": 1.32, "ωB97M-V": 1.21, "spread": "0.24 eV (17%)"}, "desorption_barrier_of_the_by_product_eV": {"r²SCAN+rVV10": 0.41, "rev-vdW-DF2": 0.37, "optB88-vdW": 0.4, "HSE06-D3(BJ)": 0.39, "ωB97M-V": 0.15, "spread": "0.26 eV (63%)"}, "vibrations": "calculated", "log10_prefactor_per_second_at_400_C": 10.5}, "log10_rate_of_the_fastest_reaction_per_site_per_second": {"r²SCAN+rVV10": [-7.9, -5.2, -3.6], "rev-vdW-DF2": [-7.3, -4.9, -3.4], "optB88-vdW": [-7.6, -5.1, -3.5], "HSE06-D3(BJ)": [-7.6, -5.1, -3.5], "ωB97M-V": [-9.5, -6.6, -4.7], "spread": [2.2, 1.7, 1.3]}, "other_reactions": [{"equation": "MoO₂Cl* + H₂ → MoHOCl(OH)*", "r²SCAN+rVV10": {"top_eV": 1.35, "reaction_energy_eV": 0.51}, "notes_on_the_results": {"doubts": ["At 400 °C its product mostly falls back."]}}], "notes_on_the_results": {"doubts": ["D3's coefficients for Mo switch near these structures, by a step of about 0.09 eV for each such atom, so HSE06-D3(BJ)'s values are less sure."]}}}, "comparison": {"about": "These are calculated steps on ideal slabs, and no forecast of whether or where a film grows, even where the methods agree. A rule that we built on such steps called 22 of 50 published cases of selective deposition rightly (44%), where always saying “no selectivity” gets 25. What follows comes from the same states as the rates above. The precursor's uptake is how often an empty site gains it for at least a second. Where the bound molecule stays that long, every collision is assumed to count, less any that a calculated saddle before that state turns back. Otherwise it's the collisions times the chance of its likeliest reaction that leaves its central atom there. It has a range where a product can fall back or carry that atom off, or where the whole molecule, if it ignored its neighbours, would fill most sites but leaves within a second, as the further step that uses that state up takes a second or no time. Where r²SCAN+rVV10 has a by-product leave within that second, its calculated exit is the further step, and gives no range.", "log10_of_the_precursor's_uptake_on_Co(0001)_over_that_on_HfO₂": {"r²SCAN+rVV10": [0.0, 0.0, 0.0], "rev-vdW-DF2": [0.0, 0.0, "-1.4 to 0.1"], "optB88-vdW": [0.0, 0.0, "-1.5 to 0.0"], "spread": [0.0, 0.0, 1.5]}, "at_400_C": "By r²SCAN+rVV10, on Co(0001) the precursor binds by 2.8 eV and stays, and is assumed to be taken up at every collision, which is an upper limit, as any barrier on its way in is left out. On HfO₂ the precursor is taken up by reacting (O–H* + MoO₂Cl₂ → O–MoO₂Cl* + HCl), at very roughly 10^4 s⁻¹. On HfO₂ the top is approximate, so the rate is rough. Its calculated uptake is within tenfold on the two by all 3 methods. It's over 1 s⁻¹ on both by all 3 methods."}}